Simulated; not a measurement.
{"formula": "Pb2HgCl4", "space_group": "C2/m", "property": "relaxed structure and formation energy", "method": {"name": "r²SCAN+rVV10", "program": "dft"}, "notes": ["A learned potential took the relaxation's first steps, and DFT finished it. No distortion of lower symmetry was looked for, except any that an order of spins or orbitals brings, so the crystal may be unstable against one.", "The values with spin–orbit coupling rest on a further run, with no atom moved. All the others leave it out. In our tests on four compounds of Pb, formation energies lay 0.12 eV per atom below measured enthalpies on average without the coupling, and 0.03 below with it.", "The hull is built from a list of measured and predicted phases of these elements, in the same method. Most of those were relaxed by a learned potential and then loosely by DFT, which in a few left the potential's cell as it was.", "Without spin–orbit coupling, which lowers free atoms of Tl, Pb, Bi and Po, the cohesive energy is too high.", "A label such as Cl1 counts that element's sites, in the structure's order.", "The formation energy is relative to fcc Pb, solid Hg and Cl₂ molecules.", "Our list of phases has no other structure of this formula, so none was compared.", "Without spin–orbit coupling, the gap in r²SCAN+rVV10 of a halide of Tl or Pb is typically about 10% too narrow.", "With spin–orbit coupling a gap in r²SCAN+rVV10 is usually too narrow, so it needn't be nearer the real one than the gap without."], "values": {"formation_energy_eV_per_atom": -1.119, "energy_above_hull_meV_per_atom": 136, "cohesive_energy_eV_per_atom": 2.86, "band_gap_eV": 2.03, "gap_is_direct": true, "least_direct_gap_eV": 2.03, "density_g_per_cm3": 5.3, "volume_Å3_per_atom": 33.89, "magnetic_order": "none", "formation_energy_with_spin_orbit_eV_per_atom": -1.02, "band_gap_with_spin_orbit_eV": 1.72, "least_direct_gap_with_spin_orbit_eV": 1.72, "dimensions_of_bonding": 3, "is_polar": false, "nearest_neighbours_Å": {"Pb–Cl": 2.78, "Pb–Hg": 3.29}, "neighbours": {"Pb": "6 Cl at 2.78 to 3.12 Å and 1 Hg at 3.29 Å", "Hg": "2 Pb at 3.29 Å (180° apart)", "Cl1": "3 Pb (2 at 2.84 and 1 at 3.12 Å)", "Cl2": "3 Pb (1 at 2.78 and 2 at 2.98 Å)"}, "lowest_mixture_of_other_formulas": [{"formula": "PbCl2", "space_group": "Pnma", "share_of_atoms": 0.857, "formation_energy_eV_per_atom": -1.464, "structure_is_from": "the Materials Project"}, {"formula": "Hg", "share_of_atoms": 0.143}], "energy_above_that_mixture_meV_per_atom": 136}, "structure": {"cell": {"a": 15.706, "b": 4.252, "c": 7.791, "beta": 114.24}, "sites": [["Pb", "4i", 0.228, 0, 0.2398], ["Hg", "2a", 0, 0, 0], ["Cl", "4i", 0.1628, 0, 0.8042], ["Cl", "4i", 0.3572, 0, 0.6136]], "relaxed_in": "r²SCAN+rVV10", "before_relaxation": {"source": "a calculated one from the Alexandria database", "space_group": "C2/m", "cell": {"a": 16.786, "b": 4.402, "c": 7.814, "beta": 113.04}, "sites": [["Pb", "4i", 0.2307, 0, 0.2421], ["Hg", "2a", 0, 0, 0], ["Cl", "4i", 0.1703, 0, 0.8108], ["Cl", "4i", 0.3492, 0, 0.6156]]}}, "notes_on_the_results": {"notes": ["Through its 6 Cl, Pb shares edges with 6 Pb. That count leaves out Hg.", "No moments survive from a start with parallel spins.", "The band gap is direct, at Γ."], "on_the_method": {"known_error": "On compounds with a large volume per atom in our tests, it missed measured formation enthalpies by 0.06 eV per atom and volumes by 1.7% on average. Its competing phases and elements may have used any of our builds. Put on one zero, their energies agreed within 0.13 meV per atom in nine of ten, but about one magnetic run in fifty ended in another state."}}, "run_times": {"relaxation_and_ground_state": ["The learned potential PET-MAD, first guess at the structure, which DFT may not use (7 atoms): 16 s on 4 vCPUs (AMD EPYC).", "r²SCAN+rVV10 single point, 2 runs (7 atoms): 6 s (24 k-points) and 12 s (36 k-points, spin-polarised) on 4 vCPUs (Intel Xeon).", "r²SCAN+rVV10 relaxation, 2 runs (7 atoms): 20 s (36 k-points, 8 steps) and 28 s (48 k-points, 5 steps) on 4 vCPUs (Intel Xeon).", "r²SCAN+rVV10 relaxation (7 atoms, 200 k-points, 2 steps): 8 s on 16 vCPUs (Intel Xeon).", "r²SCAN+rVV10 single point with band energies (7 atoms, 48 k-points, bands at 91 k-points): 6 s on 16 vCPUs (Intel Xeon).", "r²SCAN+rVV10 single point with band energies, 3 runs (7 atoms, 48 k-points): from 9 s to 10 s (both of those: bands at 15 k-points) on 4 vCPUs (Intel Xeon), summing to 29 s.", "r²SCAN+rVV10+SOC single point with band energies, 2 runs (7 atoms, 24 k-points): 8 s (bands at 12 k-points) and 8 s (with a search for the band edges over many further k-points) on 16 vCPUs (Intel Xeon).", "Together these used 15 vCPU-minutes."]}}